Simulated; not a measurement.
{"formula": "Ba2Rh4SnSb3", "space_group": "P-4m2", "property": "Mössbauer parameters", "of": {"nucleus": "119Sn"}, "method": {"name": "r²SCAN", "program": "dft", "known_error": "In our tests its isomer shifts missed 27 measured ones by 0.12 mm/s on average, and its splittings were typically a quarter off, and too large for tin(II)."}, "notes": ["The parameters are for atoms at rest. Velocities are for the γ ray of 23.87 keV. The splitting has the sign of eQVzz, for the excited level's tabulated quadrupole moment Q of −132 mb (Stone, IAEA, INDC(NDS)-0833, 2021).", "The hyperfine field rests on the calculated magnetic order, leaves out its orbital and dipolar parts, and isn't given as a value. At Sb in Pd₂MnSb it was 15% too large (Phys. Rev. C 13, OSTI 7362589).", "The isomer shift is against CaSnO₃ or SnO₂, from the density at the nucleus by a straight line that is fitted to the measured shifts of 27 sites. How well it ranks similar crystals hasn't been tested.", "Spin–orbit coupling is left out, which can move the gradients at and beside Sn and Sb. In our tests it moved some heavy elements' by next to nothing, and Bi's in Bi₂Se₃ by over half.", "The gradients are those of the magnetic state, whose order, uneven filling of the orbitals or slight distortion can give a site a gradient or an asymmetry that the structure's symmetry forbids.", "The remaining notes are on the crystal's structure and ground state.", "The magnetic orders were compared without spin–orbit coupling, which is strong on Rh, and can change which is lowest."], "caution": "The crystal's structure or ground state is in some doubt; see the notes after the results.", "values": {"sites": {"Sn": {"isomer_shift_mm_per_s": 1.88, "quadrupole_splitting_mm_per_s": 1.15, "Vzz_1e21_V_per_m2": -13.8, "asymmetry": 0, "Vzz_axis": "along c", "contact_hyperfine_field_T": null}}}, "structure": {"cell": {"a": 4.638, "c": 10.768}, "sites": [["Ba", "2g", 0, 0.5, 0.249], ["Rh", "1a", 0, 0, 0], ["Rh", "1b", 0.5, 0.5, 0], ["Rh", "2g", 0, 0.5, 0.6251], ["Sn", "1c", 0.5, 0.5, 0.5], ["Sb", "1d", 0, 0, 0.5], ["Sb", "2g", 0, 0.5, 0.8759]], "relaxed_in": "r²SCAN", "starting_structure": "a calculated one from the Alexandria database"}, "ground_state": {"method": "r²SCAN", "program": "dft", "energy_above_hull_meV_per_atom": 31, "magnetic_order": "antiferromagnetic", "kind_of_order_is_decided_in_this_method": false}, "notes_on_the_results": {"notes": ["At Sn the calculation gives a contact hyperfine field of zero.", "By Löwdin's projections, Sn's valence shell holds 1.37 s and 2.57 p electrons, of which the p orbital along the axis of Vzz holds 0.98 electrons, and the two across it 0.80 each on average. These counts move charge from anions to cations, so they compare only between sites with like neighbours, and to about 0.03 electron. In our tests an imbalance of under 0.2 electron followed the gradient poorly. In a few test crystals an s electron was worth about +3.6 mm/s of shift, and a p electron −0.4.", "The remaining notes are on the crystal's structure and ground state.", "The magnetic order is undecided, since the lowest states are too close to rank with confidence. DFT often gives a metal weak moments that the real one lacks, so this one's may not be real."]}, "run_times": {"this_property": ["r²SCAN single point with electric field gradients, 2 runs (20 atoms, spin-polarised): 76 s (256 k-points) and 1.9 min (392 k-points) on 16 vCPUs (AMD EPYC).", "r²SCAN single point (20 atoms, 256 k-points, spin-polarised): 59 s on 16 vCPUs (AMD EPYC).", "Together these used 66 vCPU-minutes."]}}